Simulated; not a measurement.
{"formula": "CsBa2YBr8", "space_group": "P2/m", "property": "electric field gradients and quadrupole couplings", "method": {"name": "r²SCAN+rVV10", "program": "dft", "known_error": "In our tests on 74 crystals, 83 quadrupole couplings of various elements lay typically 10% from the measured ones, and within 25% four times in five, though small ones can be far off."}, "notes": ["The gradients are for atoms at rest. Vzz is the tensor's principal value of largest size. A coupling is the size of eQVzz/h, for the isotope's tabulated quadrupole moment Q (Stone, IAEA, INDC(NDS)-0833, 2021). A site's number counts its element's sites in the structure's order.", "The remaining notes are on the crystal's structure and ground state.", "The gap of a halide in r²SCAN+rVV10 is typically 25 to 35% too narrow, by our tests."], "caution": "Some of these results are doubtful; see the notes after them.", "structure": {"cell": {"a": 7.554, "b": 10.32, "c": 6.026, "beta": 106.23}, "sites": [["Cs", "1a", 0, 0, 0], ["Ba", "2l", 0.5, 0.2501, 0.5], ["Y", "1b", 0, 0.5, 0], ["Br", "2m", 0.2779, 0, 0.5846], ["Br", "2n", 0.2238, 0.5, 0.456], ["Br", "4o", 0.2415, 0.2982, 0.9562]], "relaxed_in": "r²SCAN+rVV10", "starting_structure": "a calculated one from the Alexandria database"}, "values": {"sites": {"Cs": {"Vzz_1e21_V_per_m2": -3.89, "asymmetry": 0.9, "isotope": "133Cs", "quadrupole_coupling_size_MHz": 0.323, "highest_NQR_line_MHz": 0.063}, "Ba": {"Vzz_1e21_V_per_m2": -7.03, "asymmetry": 0.42, "isotope": "137Ba", "quadrupole_coupling_size_MHz": 40.1, "highest_NQR_line_MHz": 20.6}, "Y": {"Vzz_1e21_V_per_m2": 4.84, "asymmetry": 0.45}, "Br1": {"Vzz_1e21_V_per_m2": 3.62, "asymmetry": 0.84, "Vzz_axis": "along b", "isotope": "79Br", "quadrupole_coupling_size_MHz": 27.0, "highest_NQR_line_MHz": 15.0}, "Br2": {"Vzz_1e21_V_per_m2": 7.67, "asymmetry": 0.87, "Vzz_axis": "at 18° to its shortest bond (to Y)", "isotope": "79Br", "quadrupole_coupling_size_MHz": 57.3, "highest_NQR_line_MHz": 32.0}, "Br3": {"Vzz_1e21_V_per_m2": 8.62, "asymmetry": 0.8, "Vzz_axis": "towards a neighbouring Y", "isotope": "79Br", "quadrupole_coupling_size_MHz": 64.4, "highest_NQR_line_MHz": 35.4}}}, "ground_state": {"method": "r²SCAN+rVV10", "program": "dft", "energy_above_hull_meV_per_atom": 93, "magnetic_order": "none"}, "notes_on_the_results": {"notes": ["By Löwdin's projections, Br1's p orbital along the axis of Vzz holds 1.80 electrons, and the two across it 1.83 each on average; Br2's p orbital along the axis of Vzz holds 1.77 electrons, and the two across it 1.83 each on average; Br3's p orbital along the axis of Vzz holds 1.77 electrons, and the two across it 1.84 each on average. These counts move charge from anions to cations, so they compare only between sites with like neighbours, and to about 0.03 electron. In our tests an imbalance of under 0.2 electron followed the gradient poorly.", "Where the asymmetry is near 1, Vzz's sign and axis say little.", "The remaining notes are on the crystal's structure and ground state.", "The crystal's relaxation moved far from the starting structure."]}, "run_times": {"this_property": ["r²SCAN+rVV10 single point with electric field gradients (12 atoms, 80 k-points): 11 s on 16 vCPUs (Intel Xeon).", "r²SCAN+rVV10 single point (12 atoms, 80 k-points): 17 s on 16 vCPUs (Intel Xeon).", "Together these used 7.5 vCPU-minutes."]}}